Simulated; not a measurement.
{"formula": "TiSi2", "space_group": "Fddd", "property": "the elastic constants, and the bulk, shear and Young's moduli, in a hybrid", "method": {"name": "small strains in a hybrid, starting from the crystal as relaxed in HSEsol", "program": "dft", "run_in": "HSEsol", "as_run": ["There are no elastic constants in HSEsol. No k-mesh that a hybrid can take was found to suit all the strained cells."], "in_general": "The crystal is strained slightly along each independent direction, in the hybrid that relaxed it and its own magnetic order. Each cell's atoms are relaxed on a coarse k-mesh, and r²SCAN's change of stress on a fine one corrects for that, except in a magnetic or correlated insulator, or where a strain nearly closes r²SCAN's gap. The moduli are Hill's means at 0 K. The DFT code relaxes the crystal and each strained cell's atoms, and gives the stresses. Our own scripts combine them and fit the constants."}, "structure": {"origin_choice": 2, "cell": {"a": 4.746, "b": 8.166, "c": 8.429}, "sites": [["Ti", "8a", 0.125, 0.125, 0.125], ["Si", "16f", 0.125, 0.4605, 0.125]], "relaxed_in": "HSEsol", "starting_structure": "a measured one from the Crystallography Open Database"}, "values": {"bulk_modulus_in_GPa": null, "shear_modulus_in_GPa": null, "Young's_modulus_in_GPa": null}, "notes_on_the_results": {"notes": ["There are no elastic constants in HSEsol. No k-mesh that a hybrid can take was found to suit all the strained cells."]}, "run_times": {"this_calculation": ["r²SCAN relaxation in a fixed cell for the elastic constants, 7 runs (6 atoms, 14×14×14 k-mesh): from 20 s (3 steps) to 53 s (5 steps) on 16 vCPUs, summing to 4.7 min."]}}